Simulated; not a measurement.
{"material": "P6₂22 NbGe₂(0001) on Fm-3m Pd(111)", "family": "joints between two conductors", "design": {"substrate": "Pd", "film": "NbGe2", "fit": 1}, "method": "One abrupt interface between two stoichiometric slabs in vacuum, at 0 K, with the film strained to the substrate. Indices are on the axes of each space group's standard setting. Each crystal was relaxed beforehand in r²SCAN+rVV10 in VASP. The learned potential PET-MAD ranked its faces and endings, and with D3 chose the arrangement, and but for magnetic metals and some other magnets set the film's thinning and inner displacements and each slab's far face, which DFT holds as they are. r²SCAN+rVV10 in our DFT code (PAW, 480 eV, dipole correction) relaxed up to 6 Å on each side of the interface, and the same atoms of each slab alone, for up to three pairs of endings. The values are those of the pair with the highest work of separation less the cost of its two cuts, which is the potential's less what the bare slabs gain in DFT.", "check_against_measurements": {"summary": "The works were compared with published values for 30 pairs. The 6 pairs of solid elements, whose values rest on estimated surface energies, were 0.27 J/m² off (root mean square), but the 24 of a metal on a carbide, nitride or boride, mostly measured as liquid drops and then raised by 28% (the median by which the solid metals' calculated surface energies exceed their liquids' measured surface tensions), were 1.3 J/m² too high on average, and their differences hardly beat predicting none (1.15 against 1.26 J/m²). The work functions of 41 faces, nearly all of elements, were 0.31 eV off, and 0.11 eV too low on average. Works between other compounds, and the distance, are unchecked. About a fifth of the library was added after this comparison: most of its magnets, ordered alloys and semimetals, every crystal of over 24 atoms, and those with Pr, Nd or a noble gas.", "properties": {"work of separation": {"bar": "missed, with an error in a change of 1.18 J/m², against a bar of 0.45 and 1.44 for predicting no change", "least_change_taken_as_resolved": "1.45 J/m²"}, "contact potential": {"bar": "missed, with an error in a change of 0.41 eV, against a bar of 0.30 and 0.82 for predicting no change", "least_change_taken_as_resolved": "0.45 eV"}}}, "warnings": ["Nothing tests how far the two crystals would react in time, or whether this interface could be grown. Other faces, endings or oxygen contents can give very different values."], "substrate": {"formula": "Pd", "space_group": "Fm-3m", "lattice_lengths_A": [3.897, 3.897, 3.897], "face": "(111)", "cells_in_the_ending": 1, "outer_planes_before_relaxing": "Pd, Pd at 2.3 Å", "bare_work_function_eV": 5.33}, "film": {"formula": "NbGe2", "space_group": "P6_222", "lattice_lengths_A": [4.957, 4.957, 6.768], "face": "(0001)", "cells_in_the_ending": 1, "outer_planes_before_relaxing": "NbGe₂, NbGe₂ at 2.3 Å", "on_the_relaxed_bare_face": "each element's outermost atom lies at a depth of 0.0 Å for Ge and 0.2 Å for Nb", "note": "The lattice lengths are the unstrained crystal's, and the bare levels the strained film's.", "bare_work_function_eV": 4.16}, "fit": "1 cell of NbGe₂(0001) on 3 of Pd(111), with [2-1-10] along [1-21], in 19.7 Å² and 36 atoms; the film is strained by −3.7% and −3.7% in the plane and +2.0% along its normal", "values": {"work_of_separation_J_per_m2": 4.36, "shortest_distance_across_A": 2.53, "contact_potential_eV": -1.17}, "standard_errors": {}, "definitions": {"work_of_separation_J_per_m2": "The energy to part the interface into two relaxed slabs, with the film still strained.", "shortest_distance_across_A": "The shortest distance between an atom of the substrate and one of the film.", "contact_potential_eV": "The film's work function less the substrate's, on the bare faces that join."}, "search": ["the learned potential PET-MAD, with D3's dispersion, relaxed 32 placings, and has a work of separation of 4.55 J/m² for this one", "NbGe₂ ends, before relaxing and in one cell of its face, in NbGe₂, NbGe₂ at 2.3 Å", "NbGe₂ is chiral, and the search may have laid it in either hand"], "other_endings": [], "bonding": "shortest distance across 2.53 Å (Ge–Pd, the film's atom first); contacts within 1.17 times their covalent radii and 0.7 Å of both atoms' shortest: Ge–Pd 30.4 per nm² at 2.53–2.66 Å, Nb–Pd 15.2 per nm² at 2.71–2.79 Å", "structure": {"cell_A": [[0.0, 4.773, 0.0], [-4.134, -2.387, 0.0], [0.0, 0.0, 38.4]], "symbols": "Pd Pd Pd Pd Pd Pd Pd Pd Pd Pd Pd Pd Pd Pd Pd Pd Pd Pd Nb Ge Ge Nb Ge Ge Nb Ge Ge Nb Ge Ge Nb Ge Ge Nb Ge Ge", "substrate_atoms": 18, "positions_from_the_learned_potential_A": [[-1.38, 0.8, 6.73], [-2.75, 1.59, 8.99], [0.0, 4.77, 11.21], [-1.38, 0.8, 13.45], [-2.76, 1.6, 15.7], [-2.77, -0.01, 17.97], [-2.75, 3.18, 6.73], [-4.13, -0.8, 8.99], [-1.38, 2.39, 11.21], [-2.75, -1.59, 13.44], [-4.13, -0.79, 15.69], [-4.13, -2.37, 17.97], [-4.13, 0.8, 6.73], [-1.38, 3.97, 8.99], [-2.76, -0.0, 11.21], [-4.13, 0.8, 13.45], [-1.38, -0.79, 15.69], [-1.38, 2.39, 17.96], [-0.63, 4.34, 31.45], [-3.43, -0.44, 31.67], [-1.98, 1.96, 31.67], [-0.63, 1.95, 29.22], [-2.05, -0.42, 29.28], [-3.36, 1.92, 29.28], [-2.7, 3.14, 26.97], [-4.05, 0.76, 26.97], [-1.35, 0.75, 26.97], [-0.63, 4.34, 24.69], [-3.37, -0.42, 24.67], [-2.02, 1.93, 24.68], [-0.63, 1.95, 22.38], [-2.01, -0.39, 22.41], [-3.39, 1.9, 22.4], [-2.68, 3.14, 20.22], [-4.09, 0.79, 20.0], [-1.34, 0.76, 20.0]], "relaxed_positions_A": [[-1.38, 0.8, 6.73], [-2.75, 1.59, 8.99], [0.0, 4.77, 11.21], [-1.39, 0.8, 13.46], [-2.79, 1.6, 15.71], [-2.8, -0.02, 17.99], [-2.75, 3.18, 6.73], [-4.13, -0.8, 8.99], [-1.38, 2.39, 11.21], [-2.76, -1.59, 13.44], [-4.16, -0.79, 15.69], [-4.15, -2.37, 18.01], [-4.13, 0.8, 6.73], [-1.38, 3.97, 8.99], [-2.76, 0.0, 11.21], [-4.15, 0.8, 13.46], [-1.41, -0.79, 15.71], [-1.42, 2.39, 17.96], [-0.62, 4.35, 31.52], [-3.41, -0.43, 31.74], [-1.97, 1.97, 31.74], [-0.62, 1.96, 29.29], [-2.03, -0.4, 29.35], [-3.34, 1.94, 29.35], [-2.69, 3.16, 27.04], [-4.04, 0.77, 27.04], [-1.34, 0.77, 27.04], [-0.62, 4.35, 24.76], [-3.37, -0.41, 24.73], [-2.01, 1.95, 24.73], [-0.62, 1.96, 22.41], [-2.01, -0.39, 22.46], [-3.37, 1.93, 22.46], [-2.66, 3.14, 20.25], [-4.08, 0.78, 20.03], [-1.33, 0.77, 20.03]], "largest_force_eV_per_A": 0.02}, "run_times": ["structure search with the learned potential PET-MAD and D3 (36 atoms): 83 s on 16 vCPUs (AMD EPYC).", "r²SCAN+rVV10 relaxation of a slab in our DFT code, 3 runs (18 to 36 atoms): 27 to 90 s each on 16 vCPUs (AMD EPYC, Intel Xeon).", "r²SCAN+rVV10 single point of a slab in our DFT code, 3 runs (18 to 36 atoms): 18 to 66 s each on 16 vCPUs (AMD EPYC)."]}